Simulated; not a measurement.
{"formula": "LaEuI4", "space_group": "C2/c", "property": "band gap", "method": {"name": "HSE06, without phonons or spin–orbit coupling", "program": "dft", "known_error": "In our tests HSE06 left no gap in two magnets that are measured to have one of about 1 eV or more."}, "notes": ["The calculation keeps the crystal's symmetry, so it could miss a gap that needs orbitals or charges to order, or atoms to pair.", "The remaining notes are on the crystal's structure and ground state.", "r²SCAN can make the volume of a compound of divalent Eu 5% too small.", "r²SCAN puts europium's filled 4f states too high, so the real gap may be much wider than r²SCAN's. The ground state leaves out spin–orbit coupling, which may narrow or close its gap.", "r²SCAN+rVV10 can choose the wrong magnetic order, or give one to a crystal that really has none."], "caution": "Some of these results are doubtful; see the notes after them.", "values": {"band_gap_eV": 0.0}, "structure": {"cell": {"a": 10.196, "b": 14.754, "c": 7.452, "beta": 125.15}, "sites": [["La", "4e", 0, 0.0003, 0.25], ["Eu", "4e", 0, 0.6348, 0.25], ["I", "8f", 0.1248, 0.1803, 0.0926], ["I", "8f", 0.1912, 0.4377, 0.2597]], "relaxed_in": "r²SCAN+rVV10", "starting_structure": "a measured one from the Crystallography Open Database"}, "ground_state": {"method": "r²SCAN+rVV10", "program": "dft", "energy_above_hull_meV_per_atom": 0, "band_gap_eV": 0.42, "magnetic_order": "antiferromagnetic"}, "notes_on_the_results": {"notes": ["HSE06's gap comes out well under the semilocal one, so its electrons may have settled in another state.", "The bands touch, cross or nearly do, so any gap is under 0.05 eV.", "The band edges aren't followed once the gap has closed, so how far the bands overlap or have crossed is unknown."]}, "run_times": {"this_property": ["HSE06 single point with band energies (24 atoms, 6 k-points, bands at 7 k-points, spin-polarised): 3.8 min on 32 vCPUs (AMD EPYC).", "PBEsol+U single point, 2 runs (24 atoms, 4 k-points, spin-polarised): 38 to 58 s each on 4 vCPUs (AMD EPYC).", "PBEsol+U search for the lowest filling of the orbitals (24 atoms, 4 k-points, spin-polarised, light settings): 3.5 min on 4 vCPUs (AMD EPYC).", "HSE06 single point with band energies (24 atoms, 6 k-points, bands at 7 k-points, spin-polarised): 18 min on 32 vCPUs (AMD EPYC).", "Together these used 12 vCPU-hours."]}}